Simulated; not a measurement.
{"formula": "La10Ga3Ge3", "space_group": "P-62m", "property": "magnetic ground state among collinear orders", "method": {"name": "r²SCAN", "program": "dft", "known_error": "On metals with no moment on V to Ni or in an f shell in our tests, it told rightly whether a magnet has a net moment or is an antiferromagnet in 4 of 7, gave moments to 7 of 18 that have no magnetic order, and made weak magnets' moments several times too large. Its competing phases and elements may have used any of our builds. Put on one zero, their energies agreed within 0.13 meV per atom in nine of ten, but about one magnetic run in fifty ended in another state."}, "notes": ["The moments are spins alone, and a site's is that within a sphere whose radius is about 0.4 of its atom's shortest bond.", "A label such as La2 counts that element's sites, in the structure's order.", "The polarisation is averaged over about 0.1 eV."], "caution": "Some of these results are doubtful; see the notes after them.", "values": {"magnetic_order": "ferromagnetic", "kind_of_order_is_decided_in_this_method": false, "net_moment_μB_per_formula_unit": 0.72, "magnetisation_T": 0.017, "site_moments_μB": {"La2": 0.04}, "spin_polarisation_at_fermi_level_percent": 4}, "structure": {"cell": {"a": 8.966, "c": 7.18}, "sites": [["La", "3f", 0.2416, 0, 0], ["La", "3g", 0.7501, 0, 0.5], ["La", "4h", "1/3", "2/3", 0.2493], ["Ga", "3f", 0.5958, 0, 0], ["Ge", "3g", 0.3936, 0, 0.5]], "relaxed_in": "r²SCAN", "starting_structure": "a calculated one from the Alexandria database"}, "ground_state": {"method": "r²SCAN", "program": "dft", "energy_above_hull_meV_per_atom": 56}, "notes_on_the_results": {"notes": ["The magnetic order is undecided, since a rougher run with opposed spins, which are slight within the atomic spheres, ended near or below parallel spins and wasn't followed up. The values are for the lowest of the other states. DFT often gives a metal weak moments that the real one lacks, so this one's may not be real.", "No state is clearly lower than this one, of those found from seven collinear starts. One rougher run, whose opposed spins are slight within the atomic spheres, ended 1.2 meV per magnetic atom above parallel spins, and isn't counted among the other states. The atoms that count as magnetic here are 3/10 of the La."]}}